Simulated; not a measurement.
{"formula": "C9H9FN2O", "space_group": "P-1", "property": "band gap", "method": {"name": "HSE06, without phonons or spin–orbit coupling, but for the values that name the coupling", "program": "dft", "known_error": ""}, "notes": ["HSE06's band edges were sought on its k-mesh, at points where the ground state's bands lie at or near their edges, and where its own levels pointed to a narrower gap. So a place that symmetry doesn't fix is usually taken from those bands, and is only rough.", "Coordinates of k are in the reciprocal axes of the conventional cell."], "structure": {"cell": {"a": 6.737, "b": 6.904, "c": 9.608, "alpha": 67.77, "beta": 80.73, "gamma": 74.22}, "sites": [["C", "2i", 0.0098, 0.2578, 0.3725], ["C", "2i", 0.0272, 0.1244, 0.2929], ["C", "2i", 0.1397, 0.0755, 0.8052], ["C", "2i", 0.151, 0.9314, 0.7223], ["C", "2i", 0.1746, 0.6594, 0.5609], ["C", "2i", 0.2444, 0.5543, 0.0766], ["C", "2i", 0.3308, 0.0756, 0.8659], ["C", "2i", 0.3394, 0.8496, 0.6562], ["C", "2i", 0.3503, 0.7166, 0.5757], ["H", "2i", 0.07, 0.35, 0.9359], ["H", "2i", 0.1756, 0.0632, 0.2439], ["H", "2i", 0.1766, 0.5593, 0.4967], ["H", "2i", 0.2967, 0.0745, 0.981], ["H", "2i", 0.3696, 0.5859, 0.1193], ["H", "2i", 0.3888, 0.22, 0.8005], ["H", "2i", 0.4527, 0.9338, 0.8686], ["H", "2i", 0.4787, 0.8932, 0.6639], ["H", "2i", 0.4974, 0.6593, 0.5228], ["O", "2i", 0.2742, 0.4228, 0.0133], ["N", "2i", 0.0407, 0.8076, 0.176], ["N", "2i", 0.0556, 0.6731, 0.0995], ["F", "2i", 0.1834, 0.3096, 0.3879]], "relaxed_in": "r²SCAN+rVV10", "starting_structure": "a measured one from the Crystallography Open Database"}, "values": {"band_gap_eV": 3.86, "gap_type": "indirect", "valence_top_at": "zone-boundary point k = (0, 0.5, 0)", "conduction_bottom_at": "zone-boundary point k = (0.5, 0.5, 0.5)", "least_direct_gap_eV": 3.91, "least_direct_gap_at": "near k = (0.3, 0.55, 0.59)", "band_gap_with_spin_orbit_eV": 3.85}, "ground_state": {"method": "r²SCAN+rVV10", "program": "dft", "energy_above_hull_meV_per_atom": 281, "band_gap_eV": 3.05, "magnetic_order": "none"}, "notes_on_the_results": {"notes": ["The gap with spin–orbit coupling is HSE06's, less the 0.01 eV that the coupling takes from the gap in r²SCAN on this structure.", "The remaining notes are on the crystal's structure and ground state.", "Its volume ends 8% smaller than in the measured structure from which it began. The calculation leaves out thermal and zero-point expansion."]}, "run_times": {"this_property": ["HSE06 single point with band energies (44 atoms, 18 k-points, bands at 7 k-points): 21 s on 16 vCPUs (AMD EPYC).", "r²SCAN single point, 2 runs (44 atoms): 7 s (24 k-points) and 16 s (120 k-points) on 16 vCPUs (AMD EPYC).", "r²SCAN single point with band energies, 3 runs (44 atoms, 24 k-points): from 7 s (bands at 15 k-points) to 13 s (bands at 106 k-points) on 16 vCPUs (AMD EPYC), summing to 30 s.", "r²SCAN+SOC single point with band energies (44 atoms, 24 k-points, with a search for the band edges over many further k-points): 20 s on 16 vCPUs (AMD EPYC).", "Together these used 25 vCPU-minutes.", "Of these, the runs added for a study of the band edges with spin–orbit coupling (methods run: r²SCAN, r²SCAN+SOC) used 19 vCPU-minutes.", "A calculation may also rest on runs that weren't added for it."]}}